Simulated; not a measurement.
{"formula": "K3BiAs6Se12", "space_group": "P-3", "property": "band gap", "method": {"name": "HSE06, without phonons or spin–orbit coupling, but for the values that name the coupling", "program": "dft", "known_error": "In our tests on 56 compounds of Tl, Pb or Bi, HSE06 without spin–orbit coupling missed the measured gap by 0.5 eV on average, and was usually too wide."}, "notes": ["The change that spin–orbit coupling makes to the gap is from HSE06 made self-consistent with it.", "HSE06's band edges weren't searched for again with the coupling, so its gap with that may really be narrower.", "In our tests on 16 gaps under 4 eV, HSE06 with the coupling was 0.2 eV narrower than measured on average, and it can be 1 eV narrower in an ionic crystal."], "caution": "The crystal's structure or ground state is in some doubt; see the notes after the results.", "structure": {"cell": {"a": 9.752, "c": 7.622}, "sites": [["K", "1a", 0, 0, 0], ["K", "2d", "1/3", "2/3", 0.172], ["Bi", "1b", 0, 0, 0.5], ["As", "6g", 0.156, 0.4549, 0.6313], ["Se", "6g", 0.0635, 0.7861, 0.2808], ["Se", "6g", 0.0946, 0.629, 0.8062]], "relaxed_in": "r²SCAN+rVV10", "starting_structure": "a calculated one from the Materials Project"}, "values": {"band_gap_eV": 2.08, "gap_type": "direct", "valence_top_at": "A", "conduction_bottom_at": "A", "least_direct_gap_eV": 2.08, "band_gap_with_spin_orbit_eV": 1.81, "least_direct_gap_with_spin_orbit_eV": 1.81}, "ground_state": {"method": "r²SCAN+rVV10", "program": "dft", "energy_above_hull_meV_per_atom": 0, "band_gap_eV": 1.7, "band_gap_with_spin_orbit_eV": 1.48, "magnetic_order": "none"}, "notes_on_the_results": {"notes": ["The remaining notes are on the crystal's structure and ground state.", "The ground state's band edges weren't searched for again with spin–orbit coupling, so its gap with that may be too wide."]}, "run_times": {"this_property": ["HSE06 single point with band energies, 2 runs (22 atoms): 29 s (9 k-points, bands at 1 k-point) and 56 s (18 k-points, bands at 5 k-points) on 16 vCPUs (AMD EPYC).", "HSE06+SOC single point with band energies (22 atoms, 9 k-points, bands at 1 k-point): 1.9 min on 32 vCPUs (AMD EPYC).", "Together these used 84 vCPU-minutes."]}}